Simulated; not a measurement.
{"formula": "CrNbO4", "space_group": "I4_1md", "property": "piezoelectric response", "method": {"name": "r²SCAN+U (U = 1 eV on Cr), from the Berry phases and stresses of strained cells, the Born charges and the vibrations at Γ, at 0 K, with those charges from Berry phases, and with the electronic permittivity in HSE06, in its magnetic order and averaged over that order's domains", "program": "dft", "known_error": "In our tests of r²SCAN on three crystals like wurtzite, d₃₃ was 2 to 20% from the measured one, and a soft crystal's coefficients, or those whose electrons' and atoms' parts largely cancel, can be much further off; none of those tests was on a magnet."}, "notes": ["Perturbation theory here doesn't take r²SCAN with spin, so the electronic permittivity, on which k² and g rest in part, is HSE06's. In our tests HSE06's electronic permittivity was 5% below the measured one in MnO, and 7 to 25% below PBEsol+U's in four oxides.", "The coefficients are the independent ones of one structural domain, in Voigt's notation, with x along a and y in the plane of a and b. e is for a held strain, and d for a free crystal. Both change sign in the inverted crystal.", "The remaining notes are on the crystal's structure and ground state.", "In our tests on oxides, the gap in r²SCAN with a U missed measured ones by 0.5 eV on average, and was about as often too wide as too narrow.", "r²SCAN+U can choose the wrong magnetic order, or give one to a crystal that really has none."], "caution": "The crystal's structure or ground state is in some doubt; see the notes after the results.", "structure": {"cell": {"a": 6.589, "c": 6.025}, "sites": [["Cr", "4a", 0, 0, 0], ["Nb", "4a", 0, 0, 0.4891], ["O", "8b", 0, 0.1953, 0.753], ["O", "8b", 0, 0.1987, 0.2573]], "relaxed_in": "r²SCAN+U (U = 1 eV on Cr)", "starting_structure": "a calculated one from the Materials Project"}, "values": {"largest_longitudinal_e_C_per_m2": 1.18, "largest_longitudinal_d_pC_per_N": 5.0, "largest_shear_d_pC_per_N": 12.8, "size_of_hydrostatic_d_pC_per_N": 0.1, "largest_longitudinal_g_mV_m_per_N": 13.2, "largest_thickness_coupling_k2_percent": 1.0, "largest_shear_thickness_coupling_k2_percent": 3.0, "largest_clamped_film_e31f_C_per_m2": 1.43, "largest_harvesting_figure_GPa": 4.6, "e_C_per_m2": {"e15": -1.42, "e31": 0.19, "e33": -0.69}, "d_pC_per_N": {"d15": -12.8, "d31": 1.1, "d33": -2.4}, "elastic_constants_GPa": {"C11": 465, "C12": 25.8, "C13": 154, "C33": 432, "C44": 111, "C66": 42.9}}, "ground_state": {"method": "r²SCAN+U", "program": "dft", "energy_above_hull_meV_per_atom": 8, "magnetic_order": "antiferromagnetic"}, "notes_on_the_results": {"notes": ["The longitudinal e is largest in size along any direction 48° from c, at −1.18 C/m². Of that, −0.03 comes from the electrons with the atoms held, and −1.15 from the atoms' shifts, to which the vibration at 101 cm⁻¹ (47% Nb, 29% O and 24% Cr, by kinetic energy) gives −0.82.", "A plate's most nearly longitudinal thickness vibration has a coupling k² of up to 1.0%, with the plate's normal along (x, y, z) = (0.52, 0.52, 0.69). Along it, the static permittivity with the cell held is 46.4, and the stiffness against stretching is 364 GPa. A shear thickness vibration's k² is up to 3.0%, with the normal along any direction normal to c. Its motion is along (x, y, z) = (0.00, 0.00, 1.00) if the normal lies along x, with an e of 1.42 C/m² in size and a stiffness at zero field of 111 GPa. The static permittivity along that normal is 67.1.", "In a film that its substrate holds in the plane, the transverse coefficient e₃₁,f, which is the charge on its faces for a stretch in the plane, is up to 1.43 C/m² in size, with the film's normal along (x, y, z) = (0.58, 0.58, 0.58). With that normal, e₃₁,f is +1.43 C/m² for a stretch along (x, y, z) = (−0.41, −0.41, 0.81), against +0.52 for one across that. Of the +1.43, +0.02 comes from the electrons with the atoms held, and +1.41 from the atoms' shifts, to which the vibration at 101 cm⁻¹ (47% Nb, 29% O and 24% Cr, by kinetic energy) gives +1.26. The harvesting figure e₃₁,f²/ε is up to 4.6 GPa, with the normal along (x, y, z) = (0.73, 0.00, 0.69), where e₃₁,f is 1.38 C/m² in size and the film's relative permittivity is 46.9.", "In size, the largest longitudinal d is 5.0 pC/N, along any direction 50° from c. The largest voltage coefficient g of a plate with electrodes on its faces, which is d over the free crystal's permittivity, both along its normal, is 13.2 mV m/N, along any direction 30° from c. The largest shear coefficient of any cut is 12.8 pC/N in size, with the field along any direction normal to c, and the shear in a plane that contains the field. The hydrostatic coefficient, which is the polarisation that an equal pressure on all sides gives, is 0.1 pC/N in size. For a field along the polar axis, in whichever sense gives the larger result, the least of the three principal strain coefficients is −1.1 pC/N.", "For comparison, the crystal was relaxed again and calculated wholly in PBEsol, with a U of 2.8 eV on Cr. Its volume there is 0.8% smaller. Its gap on the k-mesh is then 1.99 eV. That gives a largest longitudinal e of 1.21 C/m² and d of 5.5 pC/N. That relaxation, and any run in PBEsol with phonons or Berry phases, count in this record's times, but not in its values.", "The remaining notes are on the crystal's structure and ground state.", "The crystal lies 8 meV per atom above another structure of this formula, one from Alexandria in space group C2/m."]}, "run_times": {"this_property": ["r²SCAN+U finite-difference Γ-point phonons with their ground state (24 atoms, 63 k-points, spin-polarised): 5.6 min on 16 vCPUs (AMD EPYC).", "r²SCAN+U single point with Berry-phase polarisation, 54 runs (24 atoms, spin-polarised): from 8 s (75 k-points) to 1.8 min (144 k-points) on 16 vCPUs, summing to 37 min.", "HSE06 single point (24 atoms, 18 k-points, spin-polarised): 24 s on 16 vCPUs (AMD EPYC).", "HSE06 DFPT permittivity and Born charges with their ground state (24 atoms, 18 k-points, further k-points of its own for the field's response, spin-polarised): 4.9 min on 32 vCPUs (Intel Xeon).", "PBEsol+U single point (24 atoms, 32 k-points, spin-polarised): 17 s on 4 vCPUs (AMD EPYC).", "PBEsol+U single point (24 atoms, 192 k-points, spin-polarised): 24 s on 16 vCPUs (AMD EPYC).", "PBEsol+U relaxation (24 atoms, 32 k-points, spin-polarised, 6 steps): 15 s on 16 vCPUs (AMD EPYC).", "PBEsol+U single point with band energies, 3 runs (24 atoms, 192 k-points, spin-polarised): from 22 s (bands at 17 k-points) to 41 s (bands at 89 k-points) on 16 vCPUs, summing to 87 s.", "PBEsol+U DFPT Γ-point phonons, permittivity and Born charges with their ground state (24 atoms, 63 k-points, further k-points of its own for the field's response, spin-polarised): 80 s on 16 vCPUs (AMD EPYC).", "PBEsol+U single point with Berry-phase polarisation, 9 runs (24 atoms, 144 k-points, spin-polarised): 12 to 45 s each on 16 vCPUs, summing to 3.0 min.", "Together these used 16 vCPU-hours."]}}